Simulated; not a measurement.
{"formula": "ZnSnP4O12", "space_group": "C2/c", "property": "refractive index and optical absorption", "method": {"name": "r²SCAN by independent particles, moved to HSE06's gap, without excitons, local fields, phonons or spin–orbit coupling", "program": "dft", "known_error": "In our tests on 54 crystals with direct gaps over 1.2 eV, it missed the refractive index measured below the gap by 3% on average, while Abbe numbers were about a quarter too high, and absorption near the edge was often only half the measured."}, "notes": ["Coordinates of k are in the reciprocal axes of the conventional cell.", "The remaining notes are on the crystal's structure and ground state.", "The gap in r²SCAN is typically 20 to 30% too narrow, by our tests."], "caution": "The crystal's structure or ground state is in some doubt; see the notes after the results.", "structure": {"cell": {"a": 12.624, "b": 10.388, "c": 8.904, "beta": 126.07}, "sites": [["Zn", "4e", 0, 0.3196, 0.25], ["Sn", "4a", 0, 0, 0], ["P", "8f", 0.2253, 0.4411, 0.9774], ["P", "8f", 0.2308, 0.2496, 0.2253], ["O", "8f", 0.1099, 0.2101, 0.2112], ["O", "8f", 0.1324, 0.45, 0.4121], ["O", "8f", 0.1322, 0.0408, 0.8736], ["O", "8f", 0.1708, 0.3269, 0.0357], ["O", "8f", 0.1622, 0.1813, 0.6084], ["O", "8f", 0.2099, 0.3789, 0.7997]], "relaxed_in": "r²SCAN", "starting_structure": "a calculated one from the Alexandria database"}, "values": {"refractive_index_at_long_wavelengths": 1.72, "electronic_permittivity": 2.94, "refractive_index_at_589_nm": 1.74, "refractive_index_at_589_nm_by_polarisation": {"at 4° from c": 1.72, "along b": 1.74, "nearly perpendicular to the bc plane": 1.77}, "birefringence_at_long_wavelengths": 0.049, "birefringence_at_589_nm": 0.053, "abbe_number": 41, "onset_of_direct_absorption_at_1_per_μm_eV": 5.22, "onset_above_band_gap_eV": 0.3, "onset_of_direct_absorption_at_10_per_μm_eV": 5.63, "direct_absorption_at_589_nm_per_μm": 0, "efficiency_of_an_ideal_solar_cell_0.5_μm_thick_by_direct_absorption_percent": 0.0}, "ground_state": {"method": "r²SCAN", "program": "dft", "energy_above_hull_meV_per_atom": 64, "magnetic_order": "none"}, "notes_on_the_results": {"notes": ["Every transition is moved up by 0.82 eV, which makes the least direct gap 5.10 eV, as in HSE06. The band gap in HSE06 is 4.92 eV, and without phonons nothing is absorbed between the two.", "The transition across r²SCAN's least direct gap, at the zone-boundary point k = (0.5, 0.5, 0), is weak: its Kane energy 2|p|²/m is 0.06 eV, as a mean over polarisations. The first transition at that point whose mean Kane energy is 1 eV or more lies 0.65 eV higher.", "Some polarisation reaches 1 per μm at 5.11 eV, and at 5.71 eV all of them do, a spread of 0.59 eV. The first polarisation lies along b and the last at 3° from c, 90° apart.", "Up to 12 eV, the mean ε₂, smoothed by 0.1 eV, has peaks of 2.1 at 5.8 eV, 2.4 at 6.2 eV, 1.9 at 8.6 eV and 2.9 at 11.2 eV.", "The onsets share the error of HSE06's gap. In our tests on crystals other than halides to which it gave 4 to 6 eV, HSE06 missed 14 measured band gaps by 0.4 eV on average, nearly always too narrow, and 28 edges of absorption by as much, either way.", "The remaining notes are on the crystal's structure and ground state.", "The crystal's relaxation moved far from the starting structure."]}, "run_times": {"this_property": ["HSE06 single point with band energies (36 atoms, 16 k-points, bands at 2 k-points): 31 s on 16 vCPUs (AMD EPYC).", "r²SCAN single point with independent-particle optics (36 atoms, 36 k-points, 18-point k-mesh for the optics, 221 bands, k·p interpolation between the k-points): 36 s on 16 vCPUs (AMD EPYC).", "r²SCAN single point with independent-particle optics (36 atoms, 36 k-points, 1 k-point for the optics, 61 empty bands): 26 s on 16 vCPUs (AMD EPYC).", "Together these used 25 vCPU-minutes."]}}